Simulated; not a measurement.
{"formula": "PuAl4", "space_group": "Imma", "property": "plasma frequency and Fermi velocity", "method": {"name": "r²SCAN", "program": "The DFT code and BoltzTraP2 26.3.1", "known_error": "In our tests on 28 metals, its plasma frequencies missed the measured ones by 13% in the median and were mostly too high, most of all in the magnets Fe and FeSn, at 1.7 and 2.6 times the measured."}, "notes": ["BoltzTraP2 interpolated the bands from 6521 irreducible k-points. The sums over the Fermi surface are at 300 K, without spin–orbit coupling, averaged over magnetic domains. The plasma frequency is Drude's, unscreened. All electrons are taken to have one mean free path λ, which isn't calculated. Correlations that make electrons heavier are left out.", "In reality an actinide's 5f bands are much changed by spin–orbit coupling and by correlation, which are left out, so these figures are only a rough guide wherever those bands reach the Fermi level.", "These are the figures of the magnetic order that is given, and can change much with that order.", "The remaining notes are on the crystal's structure and ground state.", "A partly filled 5f shell has several states in r²SCAN, and a calculation can end in one that is up to 0.1 eV per atom above the lowest, with another gap and another ranking of the magnetic orders. In our tests, r²SCAN's volumes for metals with moments on plutonium ran from 6% too small to 10% too large.", "The ground state's moments on plutonium are the spins alone, without the orbital moments that spin–orbit coupling brings. The real moments on plutonium, and their order, may be quite different, and in many such metals they vanish.", "DFT can miss strong correlation in the 5f bands of plutonium, so the real states at the Fermi level may be quite different.", "r²SCAN can give a metal moments that are too large, or that the real one lacks, and can choose the wrong order."], "caution": "The crystal's structure or ground state is in some doubt; see the notes after the results.", "structure": {"cell": {"a": 4.385, "b": 6.245, "c": 13.735}, "sites": [["Pu", "4e", 0, 0.25, 0.3882], ["Al", "4a", 0, 0, 0], ["Al", "4e", 0, 0.25, 0.6136], ["Al", "8h", 0, 0.0293, 0.8019]], "relaxed_in": "r²SCAN", "starting_structure": "a calculated one from the Materials Project"}, "values": {"plasma_frequency_eV": 1.72, "rms_fermi_velocity_1e5_m_per_s": 1.82, "resistivity_times_mean_free_path_1e-16_ohm_m2": 35.3, "lowest_plasma_frequency_eV": 1.57, "highest_plasma_frequency_eV": 1.96, "resistivity_times_mean_free_path_along_best_axis_1e-16_ohm_m2": 30.1, "resistivity_times_mean_free_path_along_worst_axis_1e-16_ohm_m2": 39.3}, "ground_state": {"method": "r²SCAN", "program": "dft", "energy_above_hull_meV_per_atom": 2, "magnetic_order": "antiferromagnetic"}, "notes_on_the_results": {"notes": ["The plasma frequency is 1.96 eV along a, 1.61 along b and 1.57 along c, with a root mean square of 1.72. On their own k-mesh, these sums have 0.64 states per eV and atom at the Fermi level.", "The resistivity times λ is 30.1 × 10⁻¹⁶ Ω m² along a, 37.9 along c and 39.3 along b, with a harmonic mean of 35.3.", "The remaining notes are on the crystal's structure and ground state.", "Learned potentials relaxed some other structures of this formula and put them higher, and DFT didn't calculate them, so one may still be lower.", "In its magnetic order, a distortion strains the crystal by up to 0.3% and shifts atoms by up to 0.02 Å, which is averaged out in the structure that is given."]}, "run_times": {"this_property": ["r²SCAN single point with band energies, 25 runs (20 atoms, 294 k-points, spin-polarised): from 1.7 min (bands at 112 k-points) to 5.8 min (bands at 434 k-points) on 16 vCPUs, summing to 76 min.", "BoltzTraP2, band interpolation and Boltzmann transport, 4 runs (20 atoms, 20 bands): from 5 s (112 irreducible k-points) to 33 s (2,423 irreducible k-points) on 4 vCPUs (AMD EPYC), summing to 53 s.", "BoltzTraP2, band interpolation and Boltzmann transport (20 atoms, 20 bands, 6,521 irreducible k-points): 1.8 min on 32 vCPUs (AMD EPYC).", "Together these used 21 vCPU-hours."]}}